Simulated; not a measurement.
{"formula": "Hf2Ta2C3", "space_group": "C2/m", "property": "electric field gradients and quadrupole couplings", "method": {"name": "r²SCAN", "program": "dft", "known_error": "In our tests on 74 crystals, 83 quadrupole couplings of various elements lay typically 10% from the measured ones, and within 25% four times in five, though small ones can be far off."}, "notes": ["The gradients are for atoms at rest. Vzz is the tensor's principal value of largest size. A coupling is the size of eQVzz/h, for the isotope's tabulated quadrupole moment Q (Stone, IAEA, INDC(NDS)-0833, 2021). A site's number counts its element's sites in the structure's order.", "Spin–orbit coupling is left out, which can move the gradients at and beside Hf and Ta. In our tests it moved some heavy elements' by next to nothing, and Bi's in Bi₂Se₃ by over half."], "caution": "Some of these results are doubtful; see the notes after them.", "structure": {"cell": {"a": 10.53, "b": 3.179, "c": 5.574, "beta": 98.57}, "sites": [["Hf", "4i", 0.1294, 0, 0.3758], ["Ta", "4i", 0.3728, 0, 0.1031], ["C", "2a", 0, 0, 0], ["C", "4i", 0.251, 0, 0.7554]], "relaxed_in": "r²SCAN", "starting_structure": "a calculated one from the Alexandria database"}, "values": {"sites": {"Hf": {"Vzz_1e21_V_per_m2": -15.5, "asymmetry": 0.4, "Vzz_axis": "towards a neighbouring C", "isotope": "177Hf", "quadrupole_coupling_size_MHz": 1261, "highest_NQR_line_MHz": 266}, "Ta": {"Vzz_1e21_V_per_m2": 10.8, "asymmetry": 0.18, "isotope": "181Ta", "quadrupole_coupling_size_MHz": 829, "highest_NQR_line_MHz": 177}, "C1": {"Vzz_1e21_V_per_m2": 0.62, "asymmetry": 0.15}, "C2": {"Vzz_1e21_V_per_m2": 0.42, "asymmetry": 0.13}}}, "ground_state": {"method": "r²SCAN", "program": "dft", "energy_above_hull_meV_per_atom": 63, "magnetic_order": "none"}, "notes_on_the_results": {"notes": ["At Ta, C1 and C2, a coarser mesh of k-points may change the gradient by up to a quarter, or by 0.04 × 10²¹ V/m² where it is small.", "The remaining notes are on the crystal's structure and ground state.", "Another structure of this formula, one from Alexandria in space group C2/m too but with its atoms arranged differently, lies 24 meV per atom below the crystal."]}, "run_times": {"this_property": ["r²SCAN single point with electric field gradients, 2 runs (7 atoms): 16 s (2,000 k-points) and 36 s (4,704 k-points) on 16 vCPUs (AMD EPYC)."]}}